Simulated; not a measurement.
{"formula": "MgFeCr4O8", "space_group": "Cm", "property": "lattice thermal conductivity", "of": {"temperature_K": 300}, "method": {"name": "the phonons' Boltzmann equation with three-phonon, four-phonon and isotope scattering but none by spins, and wave-like tunnelling between branches, on forces from r²SCAN+U", "program": "The DFT code, phono3py 4.13 and FourPhonon 1.3, with our own scripts for the force constants", "known_error": "In our test of r²SCAN near 300 K on 44 crystals that are bonded in three dimensions, it lay typically 13% above single crystals' measured values and 50% above polycrystals', and one in ten was off by a factor of 2. None of those was a metal or a magnet, or held hydrogen."}, "notes": ["The conductivity is a mean over directions, for the perfect lattice as it is at 0 K, whether or not that survives to this temperature.", "The force constants were fitted to the forces in 142 randomly displaced supercells, with Born charges found by perturbation theory with PBEsol+U, on the crystal as relaxed in that, with a U of 2.8 eV on Cr and 3.5 eV on Fe.", "The forces are those of the ferrimagnetic state that was calculated, at 0 K. Heat that the spins carry is left out, and so is their scattering of phonons. That scattering would lower the lattice's part, above all where the spins are disordered. In our test at 300 K, MnF₂, MnO and MnTe, and NiO and Fe₂O₃ with a U, came out at 0.7 to 1.4 times their measured conductivities, but Cr₂O₃ at 3.4 times.", "The strongest bonds set the cubic forces' share, which says little of a loosely held atom.", "The carriers' medians are weighted by the heat that each mode carries, and that of the free path needn't be the product of the other two. These medians follow whichever modes still carry the heat, so more scattering can raise them.", "Branches are counted from the lowest at each wavevector.", "The phonons' mesh has 630 wavevectors, and a listed mode's share of the heat is that of all its equivalent wavevectors together. The modes nearest Γ also stand for the longer waves that the mesh misses, so their shares, and those of the lowest frequencies, depend on the mesh.", "Tunnelling between branches is in the conductivity, and is left out of the shares of the heat and of the medians.", "The grains' walls are taken to scatter every phonon. The values by axis within one grain include tunnelling.", "The crystal is taken as perfectly ordered, and any mixing of its elements on one kind of site, as in a solid solution, would usually lower the conductivity, and greatly if their masses differ widely.", "An element's sites are numbered in the order in which the structure lists them.", "The heat capacity and the diffusivity too are the vibrations' alone.", "Wavevectors q are in the reciprocal axes of the conventional cell.", "The remaining notes are on the crystal's structure and ground state.", "In our tests on oxides, the gap in r²SCAN with a U missed measured ones by 0.5 eV on average, and was about as often too wide as too narrow.", "r²SCAN+U can choose the wrong magnetic order, or give one to a crystal that really has none.", "With a U, an order of the d orbitals can distort a crystal far more than it really does."], "caution": "The crystal's structure or ground state is in some doubt; see the notes after the results.", "structure": {"cell": {"a": 10.237, "b": 5.92, "c": 5.873, "beta": 124.46}, "sites": [["Mg", "2a", 0, 0, 0], ["Fe", "2a", 0.2491, 0, 0.7506], ["Cr", "2a", 0.6253, 0, 0.3752], ["Cr", "2a", 0.6247, 0, 0.8755], ["Cr", "4b", 0.3741, 0.2502, 0.3749], ["O", "2a", 0.3888, 0, 0.1626], ["O", "2a", 0.3892, 0, 0.616], ["O", "2a", 0.8613, 0, 0.1341], ["O", "2a", 0.8624, 0, 0.5922], ["O", "4b", 0.1098, 0.2729, 0.611], ["O", "4b", 0.137, 0.2706, 0.1373]], "relaxed_in": "r²SCAN+U (U = 2.5 eV on Fe and 1 eV on Cr)", "starting_structure": "a calculated one from the Materials Project"}, "values": {"conductivity_W_per_m_K": 22, "conductivity_by_axis_W_per_m_K": {"a": 22, "b": 22, "c": 23}, "isotopically_pure_conductivity_W_per_m_K": 23, "conductivity_in_100_nm_grains_W_per_m_K": 9.4, "conductivity_by_axis_within_one_100_nm_grain_W_per_m_K": {"a": 9.1, "b": 9.5, "c": 9.5}, "frequency_below_which_heat_is_carried_in_100_nm_grains_cm-1": {"50%": 105, "90%": 316}, "percent_of_heat_by_the_lowest_three_branches_in_100_nm_grains": 67, "lattice_thermal_diffusivity_mm2_per_s": 7.8, "isochoric_heat_capacity_MJ_per_m3_K": 2.86, "heat_carriers": {"median_free_path_nm": 180, "median_speed_km_per_s": 4.1, "median_lifetime_ps": 35, "percent_of_heat_capacity_that_carries_half_the_heat": 0.5}, "frequency_below_which_heat_is_carried_cm-1": {"50%": 70, "90%": 213}, "percent_of_heat_by_frequency_cm-1": {"0 to 50": 26, "50 to 100": 46, "100 to 150": 13, "150 to 200": 4, "200 to 250": 4, "250 to 300": 2, "over 300": 5}, "percent_of_heat_by_branch": {"1": 22, "2": 40, "3": 24, "4": 1, "5": 1, "6": 1, "7 to 42": 11}, "modes_that_carry_the_most_heat": [{"branch": 2, "at": "q = (0, 1/7, 0)", "equivalent_wavevectors": 2, "frequency_cm-1": 36, "speed_km_per_s": 4.4, "lifetime_ps": 230, "percent_of_heat": 3.7}, {"branch": 3, "at": "q = (0, 1/7, 0)", "equivalent_wavevectors": 2, "frequency_cm-1": 65, "speed_km_per_s": 7.9, "lifetime_ps": 61, "percent_of_heat": 3.2}, {"branch": 3, "at": "q = (1/5, 0, −1/9)", "equivalent_wavevectors": 2, "frequency_cm-1": 57, "speed_km_per_s": 7.8, "lifetime_ps": 73, "percent_of_heat": 3.0}, {"branch": 3, "at": "q = (0, 0, 1/9)", "equivalent_wavevectors": 2, "frequency_cm-1": 63, "speed_km_per_s": 8.1, "lifetime_ps": 64, "percent_of_heat": 2.9}, {"branch": 2, "at": "q = (1/5, 0, 0)", "equivalent_wavevectors": 2, "frequency_cm-1": 36, "speed_km_per_s": 4.4, "lifetime_ps": 200, "percent_of_heat": 2.8}, {"branch": 1, "at": "q = (1/5, 0, 0)", "equivalent_wavevectors": 2, "frequency_cm-1": 36, "speed_km_per_s": 4.4, "lifetime_ps": 200, "percent_of_heat": 2.7}, {"branch": 2, "at": "q = (1/5, 0, −1/9)", "equivalent_wavevectors": 2, "frequency_cm-1": 28, "speed_km_per_s": 4.0, "lifetime_ps": 230, "percent_of_heat": 2.5}, {"branch": 2, "at": "q = (1/5, 1/7, −1/9)", "equivalent_wavevectors": 4, "frequency_cm-1": 47, "speed_km_per_s": 4.2, "lifetime_ps": 100, "percent_of_heat": 2.5}], "heat_capacity_weighted_anharmonic_linewidth_percent_of_frequency": 0.68, "cubic_forces_at_classical_thermal_displacements_percent_of_harmonic": 15, "four_phonon_percent_of_heat_carrying_phonons_scattering": 8, "tunnelling_percent_of_conductivity": 1}, "ground_state": {"method": "r²SCAN+U", "program": "dft", "energy_above_hull_meV_per_atom": 2, "magnetic_order": "ferrimagnetic", "kind_of_order_is_decided_in_this_method": false}, "notes_on_the_results": {"notes": ["The conductivity would be 10% higher without four-phonon scattering, and 1% lower in the relaxation-time approximation.", "Our own correction for the longest sound waves, which phono3py's mesh samples poorly, gives 18% of the conductivity.", "By the fitted force constants, the lowest optical mode at Γ is 152 cm⁻¹, moving the atoms mostly along b, with 76% of its kinetic energy on Fe, 14% on Cr (13% on Cr3) and 11% on O; and the lowest mode of the waves that double the cell, at q = (1/2, 1/2, 0), is 94 cm⁻¹, moving the atoms mostly along c, with 42% of its kinetic energy on Cr (16% on Cr3 and 14% on Cr2), 32% on Fe and 25% on O. A mode can be low because its atoms are heavy, so these shares needn't show which atom is held most loosely.", "A separate calculation of its harmonic spectrum, by frozen waves, found no imaginary mode at its own wavevectors.", "The remaining notes are on the crystal's structure and ground state.", "The crystal's structure is within 0.1 Å of space group F-43m.", "The crystal's relaxation began in space group F-43m with 14 atoms in the primitive cell, and didn't keep that symmetry.", "The magnetic order is undecided, since the lowest states are too close to rank with confidence.", "The gap depends on the order: in r²SCAN+U and on the same k-points, another state, with opposed spins and no net moment, has a gap that is 0.25 eV wider.", "The magnetic order is in doubt, since the runs that ranked the orders may have filled the orbitals differently."]}, "run_times": {"this_property": ["Drawing of randomly displaced supercells: 3 s on 4 vCPUs (AMD EPYC).", "r²SCAN+U single point, 132 runs (spin-polarised): from 15 s (42 atoms, 2×2×2 k-mesh) to 2.2 min (56 atoms, 2×2×2 k-mesh) on 16 vCPUs, summing to 76 min.", "r²SCAN+U single point, 14 runs (42 atoms, spin-polarised): from 23 s (4 k-points) to 56 s (6 k-points) on 4 vCPUs (AMD EPYC), summing to 10 min.", "PBEsol+U single point, 4 runs (14 atoms, spin-polarised): from 8 s (48 k-points, light settings) to 29 s (4×4×4 k-mesh) on 4 vCPUs, summing to 79 s.", "PBEsol+U search for the lowest filling of the orbitals, 2 runs (14 atoms, 16 k-points, spin-polarised, light settings): 4 to 58 s each on 4 vCPUs.", "PBEsol+U relaxation (14 atoms, 4×4×4 k-mesh, spin-polarised, 6 steps): 30 s on 4 vCPUs (Intel Xeon 6975P-C).", "PBEsol+U relaxation (14 atoms, 294 k-points, spin-polarised, 2 steps): 19 s on 16 vCPUs (AMD EPYC).", "PBEsol+U single point with band energies, 3 runs (14 atoms, 294 k-points, spin-polarised): from 43 s (bands at 15 k-points) to 61 s (bands at 136 k-points) on 4 vCPUs, summing to 2.7 min.", "PBEsol+U DFPT permittivity and Born charges with their ground state (14 atoms, 5×5×5 k-mesh, spin-polarised): 25 min on 4 vCPUs (Intel Xeon Platinum 8259CL).", "phono3py and FourPhonon, phonon Boltzmann transport with three-phonon scattering and randomly sampled four-phonon processes, after a fit of force constants to given forces (14 atoms, 630 three-phonon q-points): 11 min on 16 vCPUs (AMD EPYC).", "Together these used 26 vCPU-hours."]}}